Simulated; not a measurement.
{"fragment": "Al(CH3CH(CH2)CH3)2(N(CH3)2)", "formula": "AlC10H24N", "abbreviations": {"CH3CH(CH2)CH3": "isobutyl, C4H9"}, "face": "Al₃Ta(110)", "about": "Part of a network of reactions for the thermal atomic layer deposition of Al3Ta on itself. The slab was cut from the crystal at rev-vdW-DF2's lattice (a = 3.846, c = 8.550 Å), and is 8.1 Å thick, with its lowest 57% of atoms held and Al outermost. In rev-vdW-DF2 it had the lowest surface energy of 23 endings of 9 low-index faces that aren't polar, each in its smallest cell, at chemical potentials midway between those of the film's equilibria with its two neighbouring solids. In rev-vdW-DF2's tests of this slab with Cl, CO and an adatom, a finer k-mesh than the energies' moved an energy of adsorption by up to 0.01 eV (0.7%), a wider cell (where the site was the same) by 0.01 eV (0.6%), and more held layers by 0.04 eV (2.3%), where the percentages are of those energies' mean size.", "method": "Plane-wave PAW DFT. rev-vdW-DF2 made the structures and vibrations, from starts that learned potentials proposed, and r²SCAN+rVV10, optB88-vdW and RPBE are single points on those structures. optB88-vdW is close kin to rev-vdW-DF2, so their agreement shows little, and RPBE has no dispersion, so it binds large fragments too weakly. A star marks what is adsorbed. Each fragment is alone in its cell on a clean face, where a film that grows is crowded and rough. Energies are electronic, with no zero-point energy unless they say so. The slab is Al88Ta24, with its lowest 64 atoms held, in a cell of 1.86 nm² by 27.5 Å, with a dipole correction. Its k-mesh is 2×2 shifted for structures and 3×3 shifted for energies, which are extrapolated from a Gaussian smearing of 0.2 eV. Each energy had a search for lower electronic states. rev-vdW-DF2's also tested for a magnet, and the other methods have spin only where it found one. Free molecules and solids were relaxed in rev-vdW-DF2 too, in cells and meshes of their own, and each method has one cutoff for them and the slab. Atoms count as bonded within 1.22 times the sum of their covalent radii plus 0.1 Å, and hollows of different stacking aren't told apart. Wavenumbers are with the slab held still, so by the reduced mass the stretch of a bond to one of its atoms is too low, by up to about half where that atom is much the lighter.", "search": "The learned potential PET-MAD relaxed 112 starts, which were made by docking it at random sites. It then tried 96 changes to the lowest. Another learned potential relaxed 144 more starts. DFT relaxed 4 of the proposed structures.", "known_errors": ["Against 9 binding energies of H, O and small molecules on Ru, Rh and Ir, derived from measurements, the mean absolute error was 0.33 eV (29% of the mean size) in rev-vdW-DF2, 0.49 (43%) in r²SCAN+rVV10, 0.33 (29%) in optB88-vdW and 0.29 (25%) in RPBE. In rev-vdW-DF2, all of them were too strong. RPBE's error is mostly that of NH₃ and two alkanes, which it binds too weakly or not at all. In rev-vdW-DF2, 7 differences between them of over 0.2 eV (0.61 on average) were 25% off, and 100% had the right sign. So rev-vdW-DF2 missed our pass mark (0.2 eV and 25%, with differences under 50% off and 85% right in sign). Trends between faces are barely tested. No measured case had a halogen, a precursor or a large ligand, or was on Mo or a compound.", "In all 26 whole reactions that were checked against tabulated enthalpies (of metal halides, carbonyls and RuO₄), all four methods put the way from the gaseous precursor to the film too far uphill, by a mean 1.6 to 1.9 eV a molecule (47% to 57% of the mean size). Their spread doesn't show this error, and how it's shared among the steps is unknown.", "A random 75 early fragments were searched again, about three times as hard and from another seed. In rev-vdW-DF2 that found a state over 0.1 eV lower (3% of a mean formation energy) in 6 of them, by at most 0.8 eV. The larger ones among them had had about 50 to 65 starts on PET-MAD, where later ones have 112."], "first_starts_that_became_something_else_on_PET-MAD": {"Al(CH3CH(CH2)CH3)(N(CH3)2)* + CH3CH(CH2)CH3*": 20}, "adsorption_energy_eV": {"reaction": "Al(CH3CH(CH2)CH3)2(N(CH3)2)(g) → Al(CH3CH(CH2)CH3)2(N(CH3)2)*", "rev-vdW-DF2": -2.1, "r²SCAN+rVV10": -2.28, "optB88-vdW": -2.13, "RPBE": -0.19, "range": "2.09 eV, 125% of their mean size (0.18 eV without RPBE)", "signs": "agree"}, "formation_energy_eV": {"reaction": "Al(solid) + 10 CH4(g) + NH3(g) → Al(CH3CH(CH2)CH3)2(N(CH3)2)* + 9.5 H2(g)", "rev-vdW-DF2": 4.63, "r²SCAN+rVV10": 5.35, "optB88-vdW": 4.33, "RPBE": 8.29, "range": "3.96 eV, 70% of their mean size (1.02 eV without RPBE)", "signs": "agree"}, "desorption": {"about": "Whole, by detailed balance with an ideal gas, assuming that every collision sticks with no barrier, on 15 sites a nm². It may react sooner. The adsorbate's atoms vibrate harmonically on a rigid slab, with imaginary modes and those under 50 cm⁻¹ raised to that, which understates the entropy of what is loosely bound.", "°C": [200, 300, 400], "rev-vdW-DF2_zero_point_change_on_adsorbing_eV": -0.01, "free_energy_of_adsorption_at_10_Pa_eV": {"rev-vdW-DF2": [-0.53, -0.2, 0.12], "r²SCAN+rVV10": [-0.7, -0.38, -0.06], "optB88-vdW": [-0.56, -0.23, 0.09]}, "log10_rate_constant_per_s": {"rev-vdW-DF2": [-1.8, 2.0, 4.6], "r²SCAN+rVV10": [-3.7, 0.4, 3.3], "optB88-vdW": [-2.2, 1.7, 4.3], "range": [1.9, 1.6, 1.3]}, "unbound_at_this_structure_or_too_weakly_bound_for_a_rate_in": ["RPBE"]}, "in_rev-vdW-DF2": {"bonded": "Al to 2 Al and 1 Ta; C to 1 Al; N to 1 Al", "bonds_to_the_slab_Å": {"Al1–Al(s)": [2.63, 2.78], "Al1–Ta(s)": [2.91], "C2–Al(s)": [2.24], "N32–Al(s)": [1.99]}, "own_bonds_Å": {"Al1–C2": 2.3, "C2–C5": 1.54, "C5–C7": 1.52, "C5–C11": 1.53, "Al1–C15": 2.01, "C15–C18": 1.54, "C18–C20": 1.53, "C18–C24": 1.53, "Al1–N32": 2.02, "C28–N32": 1.47, "N32–C33": 1.48}, "bader_charge_e": -0.97, "bader_charges_e": {"Al1": 1.58, "C2": -0.78, "C5": 0.08, "C7": 0.01, "C11": 0.02, "C15": -0.65, "C18": 0.07, "C20": 0.03, "C24": 0.02, "C28": 0.29, "N32": -1.49, "C33": 0.3}, "work_function_eV": {"clean": 4.01, "with_it": 3.57}, "d_band_centre_of_the_bonded_atoms_when_clean_eV": 0.47, "largest_move_of_a_slab_atom_Å": 0.18, "wavenumbers_cm-1": "45 52 64 69 73 77 91 98 125 129 149 171 182 195 210 223 232 235 254 265 282 294 306 308 329 363 366 385 404 434 460 486 504 561 601 614 802 807 885 892 894 932 938 946 946 992 1022 1025 1037 1057 1071 1097 1120 1132 1153 1156 1171 1176 1194 1204 1256 1271 1273 1274 1344 1346 1360 1363 1370 1384 1400 1409 1414 1420 1425 1428 1433 1435 1441 1446 1446 1448 1449 1454 2589 2687 2847 2866 2888 2890 2903 2907 2920 2923 2925 2930 2939 2961 2968 2978 2985 2987 2987 2992 2999 3000 3015 3016", "poses_and_their_eV_above_it_on_the_structures_mesh": [["Al to 2 Al and 1 Ta; C to 1 Al; N to 1 Al", 0.0], ["Al to 2 Al and 1 Ta; N to 1 Al", 0.01], ["Al to 2 Al and 1 Ta; N to 1 Al", 0.06]], "structure_Å": "Al1 0.00 0.00 1.69; C2 -0.22 2.19 2.37; H3 0.12 1.57 3.23; H4 0.61 2.93 2.30; C5 -1.47 2.94 2.86; H6 -1.77 3.67 2.06; C7 -2.68 2.06 3.13; H8 -3.57 2.67 3.33; H9 -2.91 1.41 2.27; H10 -2.51 1.42 4.01; C11 -1.14 3.82 4.07; H12 -0.32 4.52 3.85; H13 -0.82 3.19 4.92; H14 -2.02 4.40 4.39; C15 -0.85 -0.97 3.24; H16 -1.84 -0.52 3.41; H17 -0.24 -0.70 4.12; C18 -1.01 -2.51 3.18; H19 -0.58 -2.89 2.20; C20 -0.25 -3.25 4.27; H21 0.83 -3.01 4.26; H22 -0.35 -4.34 4.15; H23 -0.64 -2.97 5.26; C24 -2.48 -2.93 3.18; H25 -2.95 -2.66 4.15; H26 -3.06 -2.42 2.39; H27 -2.59 -4.01 3.03; C28 2.40 -1.27 2.57; H29 3.49 -1.41 2.48; H30 2.15 -1.36 3.65; H31 1.90 -2.08 2.02; N32 1.99 0.05 2.06; C33 2.67 1.08 2.86; H34 2.50 2.08 2.45; H35 3.76 0.90 2.85; H36 2.33 1.06 3.92; Ta(s) -0.21 -0.46 -1.17; Al(s) -0.03 2.13 0.14; Al(s) 2.27 0.32 0.11"}, "run_times": ["a search for a fragment's poses with the learned potential PET-MAD (148 atoms): 1,505 s on 16 vCPUs (AMD EPYC).", "relaxations with a learned potential, and not DFT (148 atoms): 34 s on one shared H100.", "rev-vdW-DF2 relaxation of a slab, 5 runs (112 to 148 atoms): 74 to 437 s each on 16 vCPUs (AMD EPYC).", "rev-vdW-DF2 single point on a slab, with a search for lower electronic states, 4 runs (112 to 148 atoms): 42 to 577 s each on 16 vCPUs (AMD EPYC, Intel Xeon).", "r²SCAN+rVV10 single point on a slab, with a search for lower electronic states, 2 runs (112 to 148 atoms): 257 to 301 s each on 16 vCPUs (AMD EPYC).", "optB88-vdW single point on a slab, with a search for lower electronic states, 2 runs (112 to 148 atoms): 103 to 119 s each on 16 vCPUs (AMD EPYC).", "RPBE single point on a slab, with a search for lower electronic states, 2 runs (112 to 148 atoms): 89 to 179 s each on 16 vCPUs (Intel Xeon).", "rev-vdW-DF2 force constants of an adsorbate by finite differences in the DFT code, 6 runs (148 atoms): 989 to 2,953 s each on 16 vCPUs (AMD EPYC, Intel Xeon)."]}